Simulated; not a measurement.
{"reaction": "SiH3(OAc) → SiH3 + OAc", "what": "Loss of OAc from (acetato)silane as a radical, in the gas", "ligands": {"OAc": "acetato"}, "about": "Each species is calculated as one uncharged molecule in vacuum, in its lowest form found, whatever its form in a real solid, liquid or vapour. Molecules are chosen to fill series, and some have never been made.", "series": ["Loss of X from SiH3X as a radical, in the gas", "Loss of OAc from Si(OAc)Z3 as a radical, in the gas"], "method": {"program": "The DFT code, in Gaussian basis sets, with all electrons and scalar relativity (X2C).", "structures": "Shapes, conformers and spins were searched with the learned potential OrbMol-v2. The lowest few of each spin were then relaxed in PBE0-D3(BJ), which also gave the harmonic vibrations. That used x2c-TZVPPall on C and H, and the energies' basis on other atoms.", "energies": "Single points on those structures, each with a search for lower electronic states, in x2c-TZVPPall (quadruple zeta from K on) with added diffuse functions, and with no counterpoise correction. Open shells are unrestricted, and so is a singlet where that lowers it. Each species has the spin that is lowest in ωB97M-V, which is the main method. ωB97M(2) is a double hybrid.", "CCSD(T)": "On restricted Hartree–Fock orbitals, in x2c-TZVPPall, plus MP2's change on going to x2c-QZVPPall with added diffuse functions. Hf to Hg instead have cc-pwCVTZ-PP and cc-pwCVQZ-PP, with core potentials. The valence is correlated, with any shells just under it, and the rest is frozen. It isn't extrapolated to a complete basis. Where CCSD(T)'s reference wasn't Hartree–Fock's lowest determinant, both runs of MP2 kept that reference, by maximum overlap. ", "thermal_terms": "An ideal gas at 1 bar, of rigid rotors with PBE0-D3(BJ)'s unscaled harmonic vibrations. The entropy of modes under about 100 cm⁻¹ is damped by Grimme's formula. Only one conformer counts, so entropies and free energies of floppy molecules are rough. All the methods share these terms, and the spin–orbit shift.", "charges_and_bond_orders": "Intrinsic charges and spin populations come from the DFT code's own form of intrinsic atomic orbitals, and bond orders are Wiberg–Mayer indices in similar orbitals.", "spin_orbit_coupling": "Only degenerate radicals' first-order lowering is counted, from their PBE0 orbitals, or for a free atom from the DFT code's built-in PBE atom."}, "check_against_measurements": "This reaction counts as unchecked, as the check had too few cases like it. On 36 measured main-group bond enthalpies (nearly all to H, halogens or alkyls, and none of them to Ga or In), ωB97M-V is off by a mean of 10 kJ/mol (3.1%), and passes the marks that were set beforehand.", "check_of_the_search": "Of 139 random reactions that were searched again, with 2.5 times the effort and other random starts, 0 of 263 species and 2 of 32 saddles came out over 4 kJ/mol lower. The largest fall in a barrier was 41 kJ/mol (13%). The reaction enthalpies moved by a mean of 0.1 kJ/mol (0.04%). That leaves out 1 whose repeat hadn't ended.", "doubts": ["Some of these results are doubtful; see the notes after them."], "products_less_reactants": {"enthalpy_at_298_K_kJ_per_mol": {"ωB97M-V": 485.2, "PBE0-D3(BJ)": 446.7, "r²SCAN-D4": 427.0, "ωB97M(2)": 479.5, "CCSD(T)": 478.5}, "agreement": "The 5 values agree on its sign. They span 58 kJ/mol, or 12% of ωB97M-V's.", "its_parts_kJ_per_mol": {"ωB97M-V electronic energy": 502.6, "spin–orbit shift": 0.0, "PBE0-D3(BJ) zero-point energy": -22.1, "heating to 298 K": 4.7}, "PBE0-D3(BJ)_entropy_at_298_K_J_per_mol_K": 167, "ωB97M-V_Gibbs_energy_at_1_bar_kJ_per_mol": {"298 K": 435, "500 K": 401, "700 K": 368}, "D3(BJ)_dispersion's_part_of_PBE0's_value_kJ_per_mol": 6.4}, "the_broken_bond_in_PBE0-D3(BJ)": {"ligand": "OAc", "binds": "by 1 of its 2 possible donor atoms", "distances_Å": {"Si–O": [1.694, 2.761]}, "sum_of_those_bonds'_orders": 0.74, "relaxed_force_constant_N_per_m": 350, "ligand's_intrinsic_charge_e": -0.49, "ligand's_Bader_charge_e": -0.84, "electronic_energy_to_part_the_unrelaxed_fragments_kJ_per_mol": 479, "their_relaxation_afterwards_kJ_per_mol": {"the rest": 0, "the ligand": -16}}, "ceilings_on_the_rate": {"method": "A rough ceiling, as no path was searched: the equilibrium constant, times the rate at which the two products would rejoin if every collision of hard spheres 5 Å across did so, and at most kT/h. A barrier to rejoining, a change of spin or the need to line up makes the real rate lower, perhaps by powers of ten. It's the forward rate alone, in the high-pressure limit, so a small molecule at a reactor's pressure can be far slower, and a surface far faster. The rates aren't checked against measurements, and an error of 10 kJ/mol changes one 8-fold at 300 °C. The methods share their entropies, whose error can be tenfold too, and isn't in the spread.", "200 °C": {"log10_of_the_rate_per_s": {"ωB97M-V": -34.9, "PBE0-D3(BJ)": -30.6, "r²SCAN-D4": -28.5, "ωB97M(2)": -34.3, "CCSD(T)": -34.1}, "spread_across_methods_in_powers_of_ten": 6.4, "in_ωB97M-V": {"set_by": "the products' parting", "ΔH_kJ_per_mol": 485, "log10_of_the_prefactor_of_exp(−ΔH/RT)_per_s": 18.7}}, "300 °C": {"log10_of_the_rate_per_s": {"ωB97M-V": -25.6, "PBE0-D3(BJ)": -22.1, "r²SCAN-D4": -20.3, "ωB97M(2)": -25.1, "CCSD(T)": -25.0}, "spread_across_methods_in_powers_of_ten": 5.3, "in_ωB97M-V": {"set_by": "the products' parting", "ΔH_kJ_per_mol": 485, "log10_of_the_prefactor_of_exp(−ΔH/RT)_per_s": 18.6}}, "400 °C": {"log10_of_the_rate_per_s": {"ωB97M-V": -19.1, "PBE0-D3(BJ)": -16.1, "r²SCAN-D4": -14.5, "ωB97M(2)": -18.6, "CCSD(T)": -18.5}, "spread_across_methods_in_powers_of_ten": 4.5, "in_ωB97M-V": {"set_by": "the products' parting", "ΔH_kJ_per_mol": 484, "log10_of_the_prefactor_of_exp(−ΔH/RT)_per_s": 18.5}}}, "species": [{"species": "SiH3(OAc)", "name": "(acetato)silane", "formula": "C2H6O2Si", "spin": "singlet", "starts_relaxed": {"by the learned potential": 32, "by DFT, until clearly higher": 2}, "in_PBE0-D3(BJ)": {"bonds_to_the_centre": [{"ligand": "H", "count": 3, "distances_Å": {"Si–H": 1.48}, "bond_order": 0.94, "relaxed_force_constant_N_per_m": 291, "ligand's_intrinsic_charge_e": -0.13}, {"ligand": "OAc", "count": 1, "binds": "by 1 of its 2 possible donor atoms", "distances_Å": {"Si–O": [1.694, 2.761]}, "sum_of_those_bonds'_orders": 0.74, "relaxed_force_constant_N_per_m": 350, "ligand's_intrinsic_charge_e": -0.49}], "angles_degrees": {"H–Si–H": [110, 112], "H–Si–O": [103, 111]}, "centre's_charge_e": {"intrinsic": 0.88, "Bader": 2.85}, "dipole_moment_D": 1.82, "highest_filled_level_eV": -8.3, "orbital_gap_eV": 7.99, "zero_point_energy_kJ_per_mol": 202.5, "entropy_at_298_K_J_per_mol_K": 335, "strongest_harmonic_infrared_bands_[cm⁻¹,km/mol]": [[937, 392], [1300, 298], [1400, 117], [1808, 240], [2256, 157]], "atoms_Å": "Si 0.000 0.000 0.000; H -1.365 -0.546 -0.166; H 0.630 -0.548 1.220; H 0.814 -0.269 -1.204; O -0.286 1.661 0.170; C 0.797 2.433 0.341; C 0.464 3.882 0.483; O 1.905 1.963 0.372; H -0.201 4.022 1.336; H -0.074 4.222 -0.404; H 1.374 4.461 0.616"}}, {"species": "SiH3", "name": "silyl radical", "formula": "H3Si", "spin": "doublet", "⟨S²⟩_in_ωB97M-V": 0.751, "starts_relaxed": {"by the learned potential": 16, "by DFT, until clearly higher": 3}, "in_PBE0-D3(BJ)": {"bonds_to_the_centre": [{"ligand": "H", "count": 3, "distances_Å": {"Si–H": 1.485}, "bond_order": 0.98, "relaxed_force_constant_N_per_m": 282, "ligand's_intrinsic_charge_e": -0.1}], "angles_degrees": {"H–Si–H": [111]}, "centre's_charge_e": {"intrinsic": 0.3, "Bader": 2.0}, "centre's_intrinsic_spin_population": 1.01, "dipole_moment_D": 0.01, "highest_filled_level_eV": -6.4, "orbital_gap_eV": 3.84, "zero_point_energy_kJ_per_mol": 55.4, "entropy_at_298_K_J_per_mol_K": 217, "strongest_harmonic_infrared_bands_[cm⁻¹,km/mol]": [[746, 54], [925, 114], [2195, 7], [2235, 209]], "atoms_Å": "Si 0.000 0.000 0.000; H 1.078 -0.775 -0.666; H 0.330 1.447 0.047; H -0.283 -0.531 1.358"}}, {"species": "OAc", "name": "the neutral radical of the acetato ligand", "formula": "C2H3O2", "smiles": "CC([O])=O", "spin": "doublet", "⟨S²⟩_in_ωB97M-V": 0.757}], "notes_on_the_results": {"doubts": ["The DFT code warned of OAc in CCSD(T) (other roots, reference not lowest), so that method's value is less sure."]}, "run_times": ["search over shapes, conformers and spins, with the learned potential OrbMol-v2, 3 runs (4 to 11 atoms): 11 to 39 s each on 4 vCPUs (AMD EPYC).", "PBE0-D3(BJ) relaxations and vibrations, in the DFT code, 3 runs (4 to 11 atoms): 10 to 77 s each on 4 vCPUs (AMD EPYC).", "single points in four functionals, with PBE0's charges and bond orders, in the DFT code, 3 runs (4 to 11 atoms): 11 to 62 s each on 4 vCPUs (AMD EPYC).", "CCSD(T) in a triple-zeta basis, and MP2 in a quadruple-zeta one, in the DFT code, 3 runs (7 to 11 atoms): 40 to 77 s each on 8 vCPUs (AMD EPYC, Intel Xeon).", "CCSD(T) in a triple-zeta basis, and MP2 in a quadruple-zeta one, in the DFT code (4 atoms): 4 s on 4 vCPUs (AMD EPYC).", "PBE0-D3(BJ) single points of the two unrelaxed fragments, in the DFT code (7 atoms): 7 s on 4 vCPUs (AMD EPYC)."]}